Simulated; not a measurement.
{"formula": "CaNb2O4", "space_group": "Pbcm", "property": "spin–orbit splittings at the band edges", "method": {"name": "r²SCAN with spin–orbit coupling", "program": "dft", "known_error": "In our tests on 11 semiconductors with no atom heavier than tellurium, r²SCAN's split-off energies were typically 5% under the measured ones (in Carrier and Wei, arXiv:cond-mat/0403409), while its gaps are usually too narrow, and its spin splittings have had only one test against measurement (Sakano et al., arXiv:1205.3005)."}, "notes": ["The bands, and so the gap, were made self-consistent with spin–orbit coupling, with no atom moved.", "The crystal has an inversion, which with time reversal keeps every level twofold, so no band's spins are split.", "Coordinates of k are in the reciprocal axes of the conventional cell.", "The remaining notes are on the crystal's structure and ground state.", "The gap in r²SCAN is typically 20 to 30% too narrow, by our tests."], "values": {"r²SCAN_gap_without_the_coupling_eV": 1.52, "r²SCAN_gap_with_the_coupling_eV": 1.52, "valence_top_at": "Γ", "conduction_bottom_at": "near k = (0, 0, 0.31)", "valence_spin_splitting_meV": 0, "valence_spin_splitting_coefficient_α_eV_Å": 0, "conduction_spin_splitting_meV": 0, "conduction_spin_splitting_coefficient_α_eV_Å": 0}, "structure": {"cell": {"a": 5.058, "b": 11.896, "c": 5.844}, "sites": [["Ca", "4d", 0.1914, 0.0038, 0.25], ["Nb", "4c", 0.3441, 0.25, 0], ["Nb", "4d", 0.1596, 0.7463, 0.25], ["O", "4d", 0.4859, 0.8565, 0.25], ["O", "4d", 0.494, 0.6401, 0.25], ["O", "8e", 0.0075, 0.1378, 0.5043]], "relaxed_in": "r²SCAN", "starting_structure": "a measured one from the Crystallography Open Database"}, "ground_state": {"method": "r²SCAN", "program": "dft", "energy_above_hull_meV_per_atom": 0, "magnetic_order": "none"}, "notes_on_the_results": {"notes": ["Without the coupling, neither edge is a threefold level that lies clear of the other bands, so no split-off energy is given."]}, "run_times": {"this_property": ["r²SCAN+SOC single point with band energies (28 atoms, 24 k-points, with a search for the band edges): 13 min on 16 vCPUs (AMD EPYC)."]}}